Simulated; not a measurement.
{"material": "amorphous SiO₂/largely crystalline HfO₂ with an oxide layer of 75% Ca and 25% Zr", "family": "dipole layers between amorphous silica and largely crystalline hafnia", "design": {"dopant": "Ca", "codopant": "Zr", "share": 25}, "added_cations_1e14_per_cm2": {"Ca": 5.44, "Zr": 1.81}, "method": "Learned potentials made this structure. NEP89 quenched the two films, and PET-MAD relaxed them, and then, with every mass set to 25 u, melted the middle of the stack at 5000 K, held it at 3200 K for 4.5 ps, cooled it to 1400 K in 9 ps and then to 100 K, and relaxed it. r²SCAN at 500 eV (PAW, Γ point, dipole correction) then relaxed it for up to 12 steps, towards 0.12 eV/Å. Atoms tagged 0 stayed where the potentials put them, and those tagged 2 moved as one body. The undoped stacks' and crystalline oxides' values were calculated beforehand in the DFT code, with the same PAW files. A threshold shift is the vacuum step of a blank, which is the same stack with a layer of HfO₂, less this stack's.", "check_against_measurements": "This method missed its check: for six elements, differences between mean shifts were 0.32 V off, where 0.25 was allowed and predicting no change gives 0.44. That supports a large change's direction, and not its size. The other quantities are unchecked. No measured shift was compared for Ca. No measured shift was compared for Zr.", "limits": "There is no silicon channel, gate metal or fixed charge, and the layer was put at the interface by hand. The potentials have no explicit long-range electrostatics. PET-MAD's energies favour large dipoles more than r²SCAN's do, so it probably exaggerates differences between layers. The slab's free faces can set its gap. The melt's height is fixed by an assumed volume for each oxide, which the added thickness mostly repeats.", "note": "This is one small glass. Its step scatters from glass to glass by 0.6 to 1.2 V, depending on the layer, so only the mean of many is a prediction. A state's shares are as the DFT code divides it among the atoms, and another division would give other shares.", "zero_of_the_shifts": "The blank only adds HfO₂ to HfO₂, which should shift nothing, yet its vacuum step lies 0.26 ± 0.05 V from that of the stack with no layer, for an unknown cause. So the zero of these shifts is unsure by about that much, and those from the blank were mostly more negative than the measured ones.", "threshold_shift_of_all_cells_V": {"mean": -0.646, "standard_error": 0.07, "cells": 127, "mean_from_the_stack_with_no_layer": -0.382}, "r2SCAN": {"vacuum_step_hafnia_less_silica_eV": -2.099, "slab_gap_eV": 3.491, "highest_filled_state_shares": {"O": 0.94, "Si": 0.04, "Hf": 0.0, "Ca": 0.01, "Zr": 0.0}, "lowest_empty_state_shares": {"O": 0.39, "Si": 0.0, "Hf": 0.61, "Ca": 0.0, "Zr": 0.0}, "threshold_shift_V": 0.419, "largest_force_left_eV_per_angstrom": 0.092, "dopants": {"Ca": {"effective_coordination_number": 4.89, "oxygen_bond_angstrom": 2.359, "share_of_its_oxygens_on_Si": 0.56, "share_of_its_oxygens_on_Hf": 0.56}, "Zr": {"effective_coordination_number": 5.6, "oxygen_bond_angstrom": 2.089, "share_of_its_oxygens_on_Si": 0.5, "share_of_its_oxygens_on_Hf": 0.67}}, "Si_O_Si_bridges": 41, "oxygens_on_one_Si": 14, "O_O_bonds": 0}, "structure_from_the_learned_potentials": {"cell_angstrom": [10.5, 10.5, 29.0], "elements": "O O Si O O Si O Si Si O O O Si O O O O O O O O O O Si O O O O O Si Si O Si Si O O O O Si O O O O Si Si O Si Si Si O O Si Si O Si O O O Si O O O Si O Si O O Si O O O Si O O Hf O O O Hf O Hf O O O O O O Hf O O Hf O O O O O Hf O Hf O Hf O Hf O Hf Hf O Hf Hf Hf O Hf O O Hf O O Hf O Hf O Hf O O O O O O O O Hf Hf O Hf O O O O Hf O Hf O O O O O O Ca Ca Ca Zr O Ca Ca O O O O O Ca O Zr", "tags": "101110010000011110111100011001100101111000100010100000101101001000011010121221211211122112111121122211222212222121212122112212211112111222211212111111111111111111", "positions_angstrom": [[6.979, 8.115, 11.765], [4.267, 9.809, 8.928], [4.685, 1.233, 11.27], [3.267, 5.61, 11.299], [1.733, 2.594, 13.987], [1.011, 0.326, 6.881], [6.202, 9.382, 7.008], [8.375, 2.843, 13.264], [4.406, 6.244, 7.35], [1.91, 1.123, 5.78], [3.037, 5.492, 7.741], [6.726, 3.792, 5.32], [10.164, 8.204, 6.768], [0.982, 6.27, 10.233], [9.853, 3.464, 13.4], [0.151, 1.311, 12.142], [1.362, 3.936, 11.862], [7.624, 4.59, 7.738], [2.388, 9.084, 10.535], [7.964, 2.951, 11.729], [3.337, 5.951, 14.402], [3.343, 1.109, 10.307], [8.337, 10.475, 7.999], [10.288, 6.881, 9.31], [7.386, 8.302, 9.047], [1.946, 3.965, 9.471], [8.408, 1.193, 13.442], [5.408, 3.419, 7.602], [9.9, 5.67, 8.304], [9.414, 0.254, 12.463], [4.355, 7.109, 14.765], [10.489, 1.35, 7.587], [3.357, 1.663, 6.306], [1.909, 5.021, 10.693], [8.288, 2.269, 6.667], [0.549, 0.41, 15.634], [5.923, 10.311, 14.557], [3.747, 7.865, 16.118], [8.041, 8.446, 10.626], [9.252, 4.658, 5.816], [2.946, 2.609, 7.587], [0.332, 9.541, 6.155], [4.562, 8.218, 13.544], [2.288, 4.052, 7.916], [7.985, 3.82, 6.348], [8.599, 2.178, 9.302], [7.32, 2.445, 10.349], [4.647, 9.438, 7.387], [2.798, 10.227, 9.53], [0.233, 6.815, 6.133], [1.908, 10.267, 8.105], [6.268, 4.406, 8.591], [8.918, 1.454, 7.905], [4.84, 5.424, 5.984], [10.185, 9.583, 15.152], [10.433, 8.205, 8.383], [9.766, 9.576, 13.57], [6.497, 3.814, 10.019], [7.622, 9.087, 7.662], [8.783, 9.946, 11.189], [4.16, 0.255, 6.534], [5.475, 5.844, 8.558], [0.673, 2.768, 12.77], [4.175, 7.852, 7.14], [10.364, 5.351, 6.772], [8.543, 8.26, 6.609], [1.026, 4.237, 6.915], [4.656, 9.903, 13.664], [8.855, 9.441, 16.078], [4.233, 2.712, 5.39], [6.171, 1.299, 10.454], [5.255, 3.833, 6.005], [5.69, 4.039, 16.238], [6.623, 0.644, 23.619], [6.979, 2.376, 19.366], [6.626, 4.144, 23.629], [1.372, 0.642, 23.62], [0.219, 0.59, 20.009], [2.667, 9.385, 23.251], [0.767, 8.374, 15.448], [6.896, 5.78, 19.399], [9.393, 2.392, 21.86], [7.892, 0.518, 19.321], [0.125, 9.07, 17.996], [3.28, 2.8, 18.888], [9.064, 7.644, 23.672], [6.671, 5.891, 21.668], [4.377, 4.16, 17.778], [2.974, 5.776, 18.166], [6.668, 9.394, 21.662], [1.426, 6.099, 19.545], [2.864, 9.325, 17.973], [5.556, 7.574, 19.997], [0.228, 7.619, 20.109], [6.672, 2.401, 21.666], [0.513, 2.281, 17.92], [9.648, 4.02, 18.028], [1.42, 5.888, 21.668], [2.67, 2.388, 23.253], [6.624, 7.645, 23.621], [6.751, 9.415, 19.57], [5.561, 2.088, 17.873], [7.919, 9.391, 23.246], [4.14, 9.387, 21.86], [0.006, 0.642, 22.146], [7.92, 2.39, 23.25], [2.924, 3.823, 16.335], [7.92, 5.891, 23.253], [2.668, 5.886, 23.255], [0.005, 7.641, 22.147], [3.813, 7.638, 23.678], [4.118, 0.694, 18.453], [3.818, 4.136, 23.68], [2.702, 0.499, 19.836], [5.254, 7.638, 22.15], [5.361, 9.459, 18.121], [4.142, 5.889, 21.867], [1.393, 9.326, 19.548], [1.371, 7.638, 23.623], [0.008, 4.142, 22.15], [0.13, 4.043, 16.206], [4.188, 7.635, 18.346], [9.064, 0.639, 23.671], [9.391, 9.392, 21.854], [0.162, 6.14, 17.894], [3.812, 0.633, 23.673], [1.422, 2.398, 21.666], [2.757, 7.678, 19.796], [8.159, 4.111, 19.689], [5.478, 0.69, 20.067], [1.508, 2.513, 16.018], [5.259, 4.141, 22.154], [0.526, 4.16, 19.806], [1.552, 2.197, 19.638], [2.902, 1.061, 16.758], [4.144, 2.391, 21.866], [1.418, 9.389, 21.664], [9.067, 4.139, 23.674], [5.253, 0.639, 22.148], [5.528, 6.068, 17.887], [9.278, 7.59, 17.309], [1.375, 4.141, 23.628], [8.257, 2.566, 17.617], [9.392, 5.891, 21.864], [4.738, 10.269, 12.08], [3.243, 10.246, 14.363], [8.533, 6.879, 15.527], [3.528, 4.102, 13.069], [1.686, 5.808, 16.023], [4.126, 7.864, 11.132], [7.18, 5.278, 15.73], [4.625, 2.41, 12.326], [9.539, 0.556, 17.836], [7.352, 8.428, 14.058], [7.917, 7.865, 18.784], [5.919, 6.646, 14.945], [9.231, 7.338, 10.473], [7.506, 3.589, 14.408], [8.116, 5.468, 17.59], [6.454, 1.881, 15.723], [5.576, 4.186, 19.728], [2.362, 9.677, 16.016]]}, "structure_after_r2SCAN": {"cell_angstrom": [10.5, 10.5, 29.0], "elements": "O O Si O O Si O Si Si O O O Si O O O O O O O O O O Si O O O O O Si Si O Si Si O O O O Si O O O O Si Si O Si Si Si O O Si Si O Si O O O Si O O O Si O Si O O Si O O O Si O O Hf O O O Hf O Hf O O O O O O Hf O O Hf O O O O O Hf O Hf O Hf O Hf O Hf Hf O Hf Hf Hf O Hf O O Hf O O Hf O Hf O Hf O O O O O O O O Hf Hf O Hf O O O O Hf O Hf O O O O O O Ca Ca Ca Zr O Ca Ca O O O O O Ca O Zr", "tags": "101110010000011110111100011001100101111000100010100000101101001000011010121221211211122112111121122211222212222121212122112212211112111222211212111111111111111111", "positions_angstrom": [[6.945, 7.872, 11.687], [4.267, 9.809, 8.928], [4.748, 0.931, 11.242], [3.287, 5.373, 11.18], [1.701, 2.162, 13.678], [1.011, 0.326, 6.881], [6.202, 9.382, 7.008], [8.376, 2.58, 13.205], [4.406, 6.244, 7.35], [1.91, 1.123, 5.78], [3.037, 5.492, 7.741], [6.726, 3.792, 5.32], [10.164, 8.204, 6.768], [0.994, 6.239, 10.227], [9.842, 3.22, 13.236], [0.04, 1.104, 11.874], [1.304, 3.788, 11.771], [7.624, 4.59, 7.738], [2.351, 8.927, 10.42], [7.832, 2.741, 11.727], [3.215, 5.425, 14.108], [3.312, 0.991, 10.399], [8.337, 10.475, 7.999], [10.288, 6.881, 9.31], [7.386, 8.302, 9.047], [1.838, 3.894, 9.422], [8.433, 0.928, 13.376], [5.408, 3.419, 7.602], [9.9, 5.67, 8.304], [9.354, 0.029, 12.293], [4.238, 6.598, 14.389], [10.489, 1.35, 7.587], [3.357, 1.663, 6.306], [1.85, 4.927, 10.652], [8.288, 2.269, 6.667], [0.491, -0.155, 15.33], [5.863, 9.712, 14.321], [3.687, 7.339, 15.759], [7.99, 8.33, 10.59], [9.252, 4.658, 5.816], [2.946, 2.609, 7.587], [0.332, 9.541, 6.155], [4.404, 7.726, 13.188], [2.288, 4.052, 7.916], [7.985, 3.82, 6.348], [8.599, 2.178, 9.302], [7.264, 2.355, 10.291], [4.647, 9.438, 7.387], [2.773, 10.149, 9.528], [0.233, 6.815, 6.133], [1.908, 10.267, 8.105], [6.268, 4.406, 8.591], [8.918, 1.454, 7.905], [4.84, 5.424, 5.984], [10.15, 9.034, 14.792], [10.433, 8.205, 8.383], [9.74, 9.236, 13.232], [6.468, 3.761, 10.007], [7.622, 9.087, 7.662], [8.622, 9.852, 11.022], [4.16, 0.255, 6.534], [5.475, 5.844, 8.558], [0.616, 2.519, 12.538], [4.175, 7.852, 7.14], [10.364, 5.351, 6.772], [8.543, 8.26, 6.609], [1.026, 4.237, 6.915], [4.608, 9.392, 13.382], [8.824, 8.816, 15.7], [4.233, 2.712, 5.39], [6.13, 1.186, 10.312], [5.255, 3.833, 6.005], [5.437, 3.414, 15.802], [6.528, -0.048, 23.234], [6.89, 1.7, 18.983], [6.531, 3.452, 23.244], [1.276, -0.05, 23.235], [0.132, -0.097, 19.631], [2.572, 8.693, 22.866], [0.737, 7.828, 14.992], [6.824, 5.095, 19.07], [9.298, 1.7, 21.475], [7.802, -0.155, 18.945], [0.09, 8.427, 17.596], [3.203, 2.132, 18.554], [8.969, 6.952, 23.287], [6.576, 5.199, 21.282], [4.26, 3.495, 17.408], [2.955, 5.148, 17.813], [6.572, 8.702, 21.277], [1.364, 5.436, 19.158], [2.81, 8.681, 17.63], [5.459, 6.879, 19.607], [0.143, 6.937, 19.715], [6.577, 1.708, 21.28], [0.415, 1.608, 17.572], [9.567, 3.345, 17.677], [1.324, 5.196, 21.282], [2.574, 1.696, 22.868], [6.528, 6.953, 23.236], [6.669, 8.751, 19.192], [5.476, 1.448, 17.485], [7.824, 8.699, 22.861], [4.044, 8.695, 21.475], [-0.09, -0.05, 21.761], [7.825, 1.698, 22.865], [2.772, 3.211, 16.043], [7.825, 5.199, 22.868], [2.573, 5.194, 22.87], [-0.09, 6.949, 21.762], [3.718, 6.946, 23.293], [4.047, 0.044, 18.094], [3.722, 3.444, 23.294], [2.623, -0.165, 19.478], [5.158, 6.946, 21.765], [5.298, 8.798, 17.743], [4.047, 5.196, 21.482], [1.326, 8.667, 19.168], [1.276, 6.946, 23.238], [-0.087, 3.449, 21.765], [0.019, 3.367, 15.884], [4.113, 6.99, 17.965], [8.969, -0.054, 23.286], [9.296, 8.7, 21.469], [0.141, 5.501, 17.497], [3.717, -0.059, 23.288], [1.327, 1.706, 21.281], [2.676, 7.022, 19.423], [8.05, 3.422, 19.393], [5.394, 0.022, 19.693], [1.411, 1.872, 15.685], [5.164, 3.448, 21.769], [0.437, 3.495, 19.434], [1.469, 1.52, 19.263], [2.816, 0.439, 16.441], [4.049, 1.699, 21.481], [1.323, 8.697, 21.279], [8.972, 3.447, 23.288], [5.158, -0.054, 21.763], [5.55, 5.433, 17.421], [9.226, 6.948, 17.009], [1.28, 3.449, 23.243], [8.169, 1.92, 17.3], [9.297, 5.199, 21.478], [4.789, 9.872, 11.834], [3.189, 9.765, 14.054], [8.385, 6.285, 15.298], [3.534, 3.643, 12.811], [1.532, 5.142, 15.608], [4.07, 7.586, 10.835], [6.903, 4.819, 15.622], [4.815, 1.921, 12.488], [9.437, -0.092, 17.459], [7.311, 7.893, 13.906], [7.854, 7.243, 18.455], [5.79, 6.146, 14.577], [9.225, 7.272, 10.465], [7.514, 3.235, 14.376], [8.088, 4.848, 17.356], [6.253, 1.369, 15.211], [5.474, 3.55, 19.337], [2.312, 9.073, 15.669]]}, "run_times": ["melt and quench of 2 cells with the learned potential PET-MAD, 64 runs (162 atoms): 1,955 to 5,903 s each on 4 vCPUs (AMD EPYC, Intel Xeon).", "r²SCAN relaxation, 127 runs (162 atoms): 81 to 926 s each on 16 vCPUs (AMD EPYC, Intel Xeon).", "HSE06 single point, 4 runs (162 atoms): 489 to 983 s each on 16 vCPUs (AMD EPYC, Intel Xeon)."]}